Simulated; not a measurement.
{"material": "amorphous Ge₂₄Ag₉Te₆₇", "family": "selector and phase-change alloys", "design": {"base": "Te", "second": "Ge", "second_percent": 24, "third": "Ag", "third_percent": 9, "fourth": null, "fourth_percent": 0}, "nominal_atomic_percent": {"Ag": 9.0, "Ge": 24.0, "Te": 67.0}, "method": "One cell of this glass, which learned potentials quenched from the melt and DFT then relaxed. One cell's values scatter about the glass's. The melts were cooled under a load, which was chosen to bring six trial glasses near their measured densities. So fast a quench leaves more disorder than a real glass has, and the composition may really crystallise or unmix. VASP then calculated the cells in r²SCAN+rVV10 at one k-point, without spin. A cell counts as relaxed if no force is over 0.15 eV/Å. A learned potential proposes how the ions follow a strain or a field, and directions in which it slides are pinned. That can leave one cell's modulus a fifth too high. The moduli are Voigt's averages, an upper bound. Neighbours are counted within 0.4 Å of the sum of their covalent radii but not across four-membered rings, and their means are over the atoms. The mean bond length averages each kind of bond's median. The formation energy is from the elements' crystals and molecules, whose runs had their own cutoff and k-meshes, with no correction. The electrons' responses are plain r²SCAN's. The spectrum is of independent electrons on a finer mesh, with the empty bands raised by HSE06's shift. Tauc's line is fitted where α is 100,000 to 400,000 per cm. The index is at 1550 nm, from that spectrum alone. The index leaves out the defects' absorption, below the Tauc gap or under 0.25 eV in r²SCAN. A nearly gapless cell's index can be a fifth from the others'.", "check_against_measurements": {"summary": "Against measurements on chalcogenide films and glasses, this method's mean error, and its root-mean-square error in a change, were: density 3% low and 4% (32 cases, and 1 with no value); Young's modulus 14% low and 20% (32 cases); index 7% high and 11% (18 cases); dielectric constant κ 4% high and 24% (8 cases, and 2 with no value); Tauc gap 22% low and 29% (27 cases). Over amorphous materials of all sorts, they were 1% high and 2% for 50 bond lengths, and 1% high and 13% for 53 coordination numbers. Between like materials the Tauc gap did no better than predicting no change. There were too few cases to judge dielectric constant κ. No formation energy or thermal conductivity was compared.", "properties": {"density": {"bar": "met", "least_change_taken_as_resolved": "10%"}, "Young's modulus": {"bar": "missed, with an error in a change of 20%, against a bar of 13% and 44% for predicting no change", "least_change_taken_as_resolved": "22%"}, "refractive index": {"bar": "missed, with an error in a change of 11%, against a bar of 3.5% and 22% for predicting no change", "least_change_taken_as_resolved": "13%"}, "mean bond length": {"bar": "missed, with an error in a change of 2.7% among films, against a bar of 2% and 22% for predicting no change", "least_change_taken_as_resolved": "4%"}, "mean coordination number": {"bar": "missed, with an error in a change of 13% (15% among films), against a bar of 10% and 69% for predicting no change", "least_change_taken_as_resolved": "17%"}}, "failed": {"Tauc gap, between like materials": "an error in a change of 29%, against a bar of 9% and 24% for predicting no change"}}, "atoms_in_the_cell": {"Ag": 8, "Ge": 24, "Te": 66}, "density_g_per_cm3": 5.852, "youngs_modulus_gpa": 25.332, "mean_coordination": 3.061, "mean_bond_length_angstrom": 2.772, "formation_energy_ev_per_atom": 0.068, "bulk_modulus_gpa": 22.116, "shear_modulus_gpa": 9.675, "failures": [], "structure_from_the_learned_potential": {"cubic_cell_side_angstrom": 14.481, "positions_angstrom": {"Ag": [[3.708, 8.318, 10.876], [8.252, 4.911, 9.534], [4.632, 0.353, 10.714], [0.008, 10.003, 0.759], [6.928, 6.856, 13.617], [0.679, 13.325, 1.751], [13.21, 2.202, 1.568], [3.259, 6.703, 13.459]], "Ge": [[10.127, 5.018, 1.54], [4.87, 3.581, 6.382], [13.687, 6.457, 0.573], [9.812, 8.449, 10.846], [1.408, 0.019, 9.046], [8.524, 3.358, 7.092], [1.526, 6.926, 3.034], [12.356, 11.128, 8.961], [9.429, 10.902, 11.577], [10.614, 9.412, 2.998], [1.439, 4.269, 11.969], [4.621, 13.159, 4.457], [9.319, 2.609, 3.915], [4.071, 13.704, 1.975], [10.035, 2.254, 12.018], [12.141, 12.774, 3.614], [4.038, 2.244, 14.224], [13.937, 7.846, 10.799], [7.852, 14.245, 12.812], [9.231, 6.66, 5.245], [9.516, 10.728, 6.138], [5.359, 0.701, 5.814], [6.88, 11.359, 14.032], [12.003, 13.655, 13.234]], "Te": [[9.615, 11.901, 3.716], [4.995, 5.747, 3.127], [9.365, 10.737, 14.28], [11.11, 5.224, 3.93], [13.628, 8.071, 2.679], [7.938, 7.667, 9.168], [1.213, 5.829, 5.431], [11.622, 0.905, 3.364], [0.536, 9.596, 7.61], [4.995, 11.59, 8.189], [13.12, 12.967, 6.314], [0.742, 11.667, 4.056], [3.986, 4.911, 11.41], [10.333, 1.106, 14.395], [11.317, 8.937, 5.623], [1.289, 1.443, 1.198], [3.695, 8.356, 2.988], [3.851, 13.987, 13.429], [5.588, 9.236, 0.291], [6.447, 8.422, 11.387], [1.321, 12.882, 13.318], [9.766, 11.817, 8.487], [6.513, 12.144, 11.589], [5.14, 1.731, 2.195], [13.702, 1.135, 5.337], [12.172, 11.336, 11.708], [7.411, 4.402, 4.93], [1.17, 9.793, 10.294], [6.703, 13.302, 1.287], [8.213, 8.089, 3.104], [3.213, 9.49, 13.379], [3.26, 6.461, 8.846], [12.638, 12.188, 0.97], [6.225, 1.94, 12.478], [7.853, 0.372, 4.762], [2.135, 0.747, 6.622], [9.228, 0.359, 10.52], [5.216, 5.139, 0.442], [5.408, 6.254, 6.977], [9.355, 7.298, 0.52], [2.394, 10.837, 1.892], [2.352, 2.14, 10.364], [10.516, 6.319, 12.275], [12.217, 4.29, 0.117], [6.996, 9.85, 6.222], [1.559, 5.404, 0.834], [11.88, 8.29, 9.173], [0.183, 5.548, 9.885], [9.667, 1.026, 6.8], [13.225, 8.371, 13.3], [6.372, 2.919, 8.619], [8.4, 3.078, 1.347], [14.326, 3.79, 3.963], [12.335, 3.193, 11.214], [12.154, 2.558, 8.506], [6.243, 11.175, 3.857], [6.105, 14.301, 8.282], [2.468, 2.673, 3.388], [2.949, 12.565, 9.989], [8.349, 4.362, 12.227], [10.533, 4.924, 7.845], [2.277, 3.47, 7.584], [2.844, 8.327, 6.625], [14.188, 0.561, 12.493], [2.83, 11.988, 5.971], [13.309, 14.08, 9.07]]}}, "structure_relaxed_by_dft": {"cubic_cell_side_angstrom": 14.626, "positions_angstrom": {"Ag": [[3.672, 8.453, 11.008], [8.3, 4.973, 9.647], [4.781, 0.184, 10.889], [14.622, 10.05, 0.877], [7.046, 7.053, 13.749], [0.523, 13.498, 1.629], [13.487, 2.294, 1.648], [3.179, 6.712, 13.597]], "Ge": [[10.191, 5.111, 1.522], [4.967, 3.748, 6.511], [13.789, 6.426, 0.594], [10.002, 8.466, 10.997], [1.628, 14.476, 9.124], [8.607, 3.282, 7.137], [1.546, 6.981, 3.084], [12.364, 11.101, 9.013], [9.648, 10.947, 11.698], [10.762, 9.488, 3.069], [1.699, 4.317, 12.182], [4.694, 13.325, 4.501], [9.432, 2.584, 3.921], [4.182, 13.87, 1.998], [10.105, 2.322, 12.115], [12.227, 12.759, 3.478], [4.068, 2.374, 14.39], [14.112, 7.839, 10.983], [7.941, 14.43, 12.966], [9.414, 6.775, 5.304], [9.578, 10.926, 6.121], [5.347, 0.749, 5.921], [6.931, 11.558, 14.155], [11.895, 13.801, 13.226]], "Te": [[9.621, 11.972, 3.526], [5.021, 5.832, 3.127], [9.466, 10.981, 14.436], [11.25, 5.37, 3.877], [13.784, 8.098, 2.695], [8.083, 7.73, 9.296], [1.165, 5.987, 5.535], [11.817, 0.812, 3.291], [0.456, 9.818, 7.751], [5.105, 11.658, 8.266], [13.231, 13.241, 6.607], [0.745, 11.867, 4.048], [4.169, 5.073, 11.475], [10.275, 1.338, 14.599], [11.451, 9.118, 5.7], [1.413, 1.427, 1.403], [3.785, 8.357, 3.065], [3.807, 14.228, 13.582], [5.64, 9.418, 0.275], [6.473, 8.474, 11.433], [1.272, 13.196, 13.339], [9.744, 11.768, 8.647], [6.649, 12.323, 11.699], [5.121, 1.799, 2.255], [13.68, 1.179, 5.377], [12.364, 11.406, 11.763], [7.564, 4.424, 4.981], [1.125, 9.87, 10.436], [6.767, 13.565, 1.2], [8.381, 8.138, 3.128], [3.21, 9.477, 13.563], [3.314, 6.584, 8.964], [12.773, 12.268, 0.828], [6.291, 1.971, 12.552], [7.889, 0.374, 4.725], [2.261, 0.495, 6.656], [9.481, 0.252, 10.73], [5.285, 5.307, 0.368], [5.483, 6.398, 7.172], [9.513, 7.416, 0.42], [2.367, 11.101, 1.886], [2.539, 2.11, 10.296], [10.59, 6.313, 12.439], [12.283, 4.235, 0.149], [7.039, 9.986, 6.224], [1.563, 5.384, 0.875], [12.059, 8.242, 9.318], [0.327, 5.533, 10.119], [9.73, 0.938, 6.737], [13.483, 8.418, 13.508], [6.483, 2.925, 8.699], [8.352, 3.171, 1.353], [14.417, 3.892, 4.008], [12.401, 3.293, 11.272], [12.274, 2.573, 8.574], [6.158, 11.19, 3.898], [6.132, 14.379, 8.355], [2.415, 2.786, 3.603], [3.101, 12.537, 10.167], [8.34, 4.355, 12.354], [10.597, 4.836, 7.927], [2.3, 3.331, 7.729], [2.676, 8.427, 6.694], [14.146, 0.662, 12.58], [2.791, 12.16, 5.989], [13.591, 14.256, 9.25]]}}, "run_times": ["melt and quench on the learned potential PET-MAD-S 1.6 (with VASP's single points, to correct its pressure), 6 runs (98 to 102 atoms): 3,048 to 5,562 s each on 4 vCPUs (AMD EPYC, Intel Xeon).", "r²SCAN+rVV10 relaxation in VASP, 6 runs (98 to 102 atoms): 653 to 1,487 s each on 16 vCPUs (AMD EPYC, Intel Xeon).", "r²SCAN response to a field in VASP, with no result, 3 runs: 70 to 15,444 s each on 16 vCPUs (AMD EPYC, Intel Xeon).", "r²SCAN+rVV10 elastic constants in VASP, 6 runs (98 to 102 atoms): 909 to 2,707 s each on 16 vCPUs (AMD EPYC, Intel Xeon).", "HSE06 levels in VASP, 4 runs (98 to 102 atoms): 247 to 303 s each on 16 vCPUs (AMD EPYC, Intel Xeon).", "r²SCAN optical spectrum in VASP, 4 runs (98 to 102 atoms): 394 to 704 s each on 16 vCPUs (AMD EPYC, Intel Xeon).", "r²SCAN response to a field in VASP (102 atoms): 15,503 s on 16 vCPUs (AMD EPYC).", "r²SCAN+rVV10 force constants in VASP (102 atoms): 716 s on 16 vCPUs (AMD EPYC)."]}